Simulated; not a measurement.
{"formula": "TiMnCoPt", "space_group": "F-43m", "property": "relaxed structure and formation energy", "method": {"name": "r²SCAN", "program": "dft", "known_error": "On magnetic metals in our tests, it missed measured formation enthalpies by 0.08 eV per atom and volumes by 2% on average. Its competing phases and elements may have used any of our builds. Put on one zero, their energies agreed within 0.13 meV per atom in nine of ten, but about one magnetic run in fifty ended in another state."}, "notes": ["A learned potential took the relaxation's first steps, and DFT finished it. No distortion of lower symmetry was looked for, except any that an order of spins or orbitals brings, so the crystal may be unstable against one.", "The values with spin–orbit coupling rest on a further run, with no atom moved and the spins started along c. All the others leave it out.", "The hull is built from a list of measured and predicted phases of these elements, in the same method. Most of those were relaxed by a learned potential and then loosely by DFT, which in a few left the potential's cell as it was.", "In our tests the cohesive energies of 22 transition metals missed by 0.4 eV per atom on average, and a compound carries its elements' errors in proportion.", "The states at the Fermi level are averaged over about 0.1 eV.", "Our list of phases has no other structure of this formula, so none was compared.", "r²SCAN puts the magnetic metals Cr, Fe and Co too low in energy beside many of their compounds, so one that has been made can seem unstable, most of all where that element is among its competing phases. In our tests, the formation energies of CoSb, Co₂P, Zr₂Co, HfCo₂, FeGe, FeSi and Cr₃Si lay about 0.1 to 0.2 eV per atom above measured ones, but those of Pt's alloys with Cr or Fe (CrPt₃, FePt, FePt₃ and Fe₃Pt) lay about as far below.", "r²SCAN can give a metal moments that are too large, or that the real one lacks, and can choose the wrong order."], "structure": {"cell": {"a": 6.099}, "sites": [["Ti", "4a", 0, 0, 0], ["Mn", "4b", 0.5, 0.5, 0.5], ["Co", "4c", 0.25, 0.25, 0.25], ["Pt", "4d", 0.75, 0.75, 0.75]], "relaxed_in": "r²SCAN", "before_relaxation": {"source": "a calculated one from the Alexandria database", "space_group": "F-43m", "cell": {"a": 6.101}, "sites": [["Ti", "4a", 0, 0, 0], ["Mn", "4b", 0.5, 0.5, 0.5], ["Co", "4c", 0.25, 0.25, 0.25], ["Pt", "4d", 0.75, 0.75, 0.75]]}}, "values": {"formation_energy_eV_per_atom": -0.622, "energy_above_hull_meV_per_atom": 8, "cohesive_energy_eV_per_atom": 5.2, "band_gap_eV": 0.0, "states_at_fermi_level_per_eV_per_atom": 0.4, "unenhanced_sommerfeld_coefficient_mJ_per_K2_per_mol_of_atoms": 0.95, "density_g_per_cm3": 10.45, "volume_Å3_per_atom": 14.18, "magnetic_order": "ferromagnetic", "kind_of_order_is_decided_in_this_method": true, "net_moment_μB_per_formula_unit": 5.94, "formation_energy_with_spin_orbit_eV_per_atom": -0.621, "band_gap_with_spin_orbit_eV": 0.0, "states_at_fermi_level_with_spin_orbit_per_eV_per_atom": 0.42, "dimensions_of_bonding": 3, "is_polar": false, "nearest_neighbours_Å": {"Mn–Co": 2.64, "Ti–Co": 2.64, "Ti–Pt": 2.64}, "neighbours": {"Ti": "4 Co at 2.64 Å, 4 Pt at 2.64 Å and 6 Mn at 3.05 Å", "Mn": "4 Co at 2.64 Å, 4 Pt at 2.64 Å and 6 Ti at 3.05 Å", "Co": "4 Mn at 2.64 Å, 4 Ti at 2.64 Å and 6 Pt at 3.05 Å", "Pt": "4 Ti at 2.64 Å, 4 Mn at 2.64 Å and 6 Co at 3.05 Å"}, "lowest_mixture_of_other_formulas": [{"formula": "TiMnCo2", "space_group": "Fm-3m", "share_of_atoms": 0.5, "formation_energy_eV_per_atom": -0.378, "structure_is_from": "the Materials Project"}, {"formula": "MnPt", "space_group": "P4/mmm", "share_of_atoms": 0.25, "formation_energy_eV_per_atom": -0.76, "structure_is_from": "the Materials Project"}, {"formula": "TiPt", "space_group": "P2_1/m", "share_of_atoms": 0.25, "formation_energy_eV_per_atom": -1.005, "structure_is_by_analogy": true}], "energy_above_that_mixture_meV_per_atom": 8}, "notes_on_the_results": {"notes": ["The formation energy is relative to ω-Ti (lower in r²SCAN than its usual form), antiferromagnetic δ-Mn (lower in r²SCAN than its usual form), ferromagnetic fcc Co (lower in r²SCAN than its usual form) and fcc Pt."]}, "run_times": {"relaxation_and_ground_state": ["The learned potential PET-OMat, first guess at the structure, which DFT may not use (4 atoms): 10 s on 4 vCPUs (AMD EPYC).", "r²SCAN single point, 8 runs (spin-polarised): from 7 s (4 atoms, 6×6×6 k-mesh) to 42 s (8 atoms, 512 k-points, light settings) on 4 vCPUs (Intel Xeon), summing to 2.2 min.", "r²SCAN single point, 5 runs (spin-polarised): from 12 s to 34 s (both of those: 16 atoms, 256 k-points, light settings) on 16 vCPUs, summing to 2.0 min.", "r²SCAN relaxation (4 atoms, 9×9×9 k-mesh, spin-polarised, 5 steps): 13 s on 4 vCPUs (Intel Xeon).", "r²SCAN relaxation, 2 runs (spin-polarised): 9 s (4 atoms, 16×16×16 k-mesh, 2 steps) and 15 s (8 atoms, 360 k-points, 5 steps) on 16 vCPUs (Intel Xeon).", "r²SCAN single point with band energies (4 atoms, 16×16×16 k-mesh, bands at 132 k-points, spin-polarised): 37 s on 4 vCPUs (Intel Xeon).", "r²SCAN single point with density of states (4 atoms, 13×13×13 k-mesh, spin-polarised): 26 s on 4 vCPUs (Intel Xeon).", "r²SCAN+SOC single point with density of states (4 atoms, 13×13×13 k-mesh): 34 s on 16 vCPUs (Intel Xeon).", "Together these used 62 vCPU-minutes."]}}